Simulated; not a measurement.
{"formula": "FeCl6", "space_group": "P-1", "property": "orbital make-up of the electronic states", "method": {"name": "r²SCAN+U+rVV10 (U = 2.5 eV on Fe), with Löwdin's projections of the states", "program": "our DFT code", "known_error": "In our tests on eleven compounds of Cr to Ni, VASP's U, which acts on other orbitals than our DFT code's, gave the d states 1 to 9 points more of the valence edge, in one made the lowest empty state another band's, and moved the d states' centre up by up to 0.4 eV and the anion's p down by up to 0.6 in the five where those were compared, while another choice of orbitals often changes a share by 10 to 60% of itself."}, "notes": ["Our DFT code projects the states on free atoms' orbitals, made orthogonal by Löwdin's method, and our own script averages over energy, so counts and shares are approximate.", "A shell's centre is the mean energy of the middle 80% of its filled states, over all its element's atoms, and its marks are the means around their 10% and 90% points. Its count includes its share of the bonds, so a formally empty shell has one too.", "Energies are from the valence-band top, and states are counted down to −12 eV, or −17 for Cl 3p. A shell may have gaps between its marks, so its centre is a mean and needn't be a level. Weight in a distant band can pull a mark far out, and the centre too.", "The U lowers the filled states of the shell that it acts on and raises the empty ones, so these figures depend on its size.", "The shares of the highest filled and the lowest empty state are means over any states that are degenerate with them. Those within 0.3 eV can differ, since a flatter band nearby can outweigh that state.", "The rest of the states lies in shells that aren't named, such as most elements' outer s, or in no orbital, as between the atoms. Most metals' empty p shells aren't projected on, so their neighbours' counts and shares take in part of that weight.", "The remaining notes are on the crystal's structure and ground state.", "DFT overbinds the Cl₃⁻ ion. In our test of the free ion, Cl⁻ and Cl₂ bind by 1.07 eV in CCSD(T), but by 1.50 in r²SCAN and 1.29 in HSE06. So a crystal that holds it can seem more stable than it is, by about that difference for each ion. In our tests on three salts of Br₃⁻ and I₃⁻, which are measured from the solid halogens, r²SCAN and HSE06 differed by under 0.1 eV, against 0.6 to 0.7 for those of F₃⁻.", "A non-collinear magnetic order, of which none was calculated, may be lower.", "In our tests on five chlorides and bromides, the gap in r²SCAN with a U was up to 1.5 eV too narrow.", "r²SCAN+U+rVV10 can choose the wrong magnetic order, or give one to a crystal that really has none."], "caution": "The crystal's structure or ground state is in some doubt; see the notes after the results.", "values": {"filled_shells": {"Fe 3d": {"electrons_per_atom": 5.8, "centre_eV": -6.23, "lower_mark_eV": -7.0, "upper_mark_eV": -2.3}, "Cl 3p": {"electrons_per_atom": 5.2, "centre_eV": -2.31, "lower_mark_eV": -4.9, "upper_mark_eV": -0.6}}, "shares_within_0.3_eV_of_the_valence_band_top_percent": {"Cl 3p": 98, "Fe 3d": 1, "the rest": 1}, "shares_within_0.3_eV_of_the_conduction_band_bottom_percent": {"Cl 3p": 96, "Fe 3d": 1, "the rest": 3}, "shares_of_the_highest_filled_state_percent": {"Cl 3p": 98, "Fe 3d": 1, "the rest": 1}, "shares_of_the_lowest_empty_state_percent": {"Cl 3p": 96, "the rest": 3}}, "structure": {"cell": {"a": 3.516, "b": 6.52, "c": 7.922, "alpha": 87.21, "beta": 77.89, "gamma": 75.05}, "sites": [["Fe", "1a", 0, 0, 0], ["Cl", "2i", 0.0709, 0.3763, 0.5858], ["Cl", "2i", 0.1446, 0.0026, 0.698], ["Cl", "2i", 0.3684, 0.2628, 0.0104]], "relaxed_in": "r²SCAN+U+rVV10 (U = 2.5 eV on Fe)", "starting_structure": "a calculated one, made by putting other elements into a structure from the Materials Project or the Crystallography Open Database and relaxing it with the learned potential PET-OMat"}, "ground_state": {"method": "r²SCAN+U+rVV10", "program": "our DFT code", "energy_above_hull_meV_per_atom": 91, "magnetic_order": "antiferromagnetic"}, "notes_on_the_results": {"notes": ["The remaining notes are on the crystal's structure and ground state.", "The crystal's relaxation began in space group C2/c with 14 atoms in the primitive cell, and didn't keep that symmetry.", "The electrons with a U may settle in several states, and this is the lowest that a search found in this cell."]}, "run_times": {"this_property": ["Our DFT code, r²SCAN+U+rVV10 single point with density of states (28 atoms, 72 k-points, 320-point k-mesh for the density of states, spin-polarised): 7.3 min on 16 vCPUs (Intel Xeon)."]}}